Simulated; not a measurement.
{"formula": "SrGe2O5", "space_group": "C2/c", "property": "quasiparticle band gap", "method": {"name": "G₀W₀ from r²SCAN, without phonons or spin–orbit coupling, but for the values that name the coupling", "program": "dft", "known_error": "In our tests on 25 oxides such as SnO₂, CaO and LaAlO₃, G₀W₀ from r²SCAN missed 12 measured band gaps by 0.4 eV on average, either way, and lay 0.3 above 13 edges of absorption."}, "notes": ["For the gap with spin–orbit coupling, each band edge is moved as the coupling moves it in r²SCAN.", "Excitons absorb light below this gap: by some tens of meV in a covalent semiconductor, by up to several tenths of an eV in an oxide, and by 1 to 4 eV where molecular ions or separate groups, such as NO₂⁻ or VO₄³⁻, hold them.", "The DFT code gives the quasiparticle levels, and our own scripts extrapolate them in plane waves and k-points and interpolate them onto a denser mesh of k-points.", "Coordinates of k are in the reciprocal axes of the conventional cell."], "caution": "Some of these results are doubtful; see the notes after them.", "structure": {"cell": {"a": 6.701, "b": 8.995, "c": 6.923, "beta": 112.67}, "sites": [["Sr", "4e", 0, 0.3352, 0.25], ["Ge", "4a", 0, 0, 0], ["Ge", "4e", 0, 0.6918, 0.25], ["O", "4e", 0, 0.063, 0.25], ["O", "8f", 0.1008, 0.1963, 0.6], ["O", "8f", 0.1957, 0.4279, 0.9248]], "relaxed_in": "r²SCAN", "starting_structure": "a guess, made by putting other elements into another crystal's structure, and relaxing or resizing it with learned potentials"}, "values": {"band_gap_eV": 5.17, "gap_type": "indirect, but nearly direct", "valence_top_at": "near k = (0.33, 0.01, −0.16)", "conduction_bottom_at": "Γ", "least_direct_gap_eV": 5.21, "least_direct_gap_at": "Γ", "numerical_error_eV": 0.07, "quasiparticle_weight_at_valence_top": 0.78, "quasiparticle_weight_at_conduction_bottom": 0.84, "gap_between_the_same_states_in_r²SCAN_eV": 3.21, "gap_between_the_same_states_with_bare_exchange_eV": 13.0, "band_gap_with_spin_orbit_eV": 5.17, "least_direct_gap_with_spin_orbit_eV": 5.22}, "ground_state": {"method": "r²SCAN", "program": "dft", "energy_above_hull_meV_per_atom": 11, "band_gap_eV": 3.21, "magnetic_order": "none"}, "notes_on_the_results": {"notes": ["Other k-points, in another valley or along a flat band, lie so near an edge in energy that whether the gap is direct is too close to tell. Taken at face value, the valence band is 0.05 eV lower at Γ than at a point near k = (0.33, 0.01, −0.16).", "On 27 k-points, with the screening and the empty bands cut off at 100 eV, G₀W₀'s gap is an unconverged 4.93 eV. Extrapolating the mesh, from 18 and 27 points, changes that by −0.01 eV. Extrapolating the basis, by runs with harder PAW files and cutoffs of up to 260 eV on a coarser mesh, and by a remainder that is fitted to higher cutoffs in small cells, changes it by +0.25 eV. An edge lies between the mesh's points, where the correction is interpolated. The numerical error is about ±0.07 eV, mostly from the basis.", "Spin–orbit coupling changes r²SCAN's gap by under 0.02 eV."]}, "run_times": {"this_property": ["G₀W₀@r²SCAN quasiparticle energies with their ground state, 4 runs (16 atoms): from 17 s (3 k-points, 505 bands, 100 eV screening cutoff) to 37 s (3 k-points, 995 bands, 165 eV screening cutoff) on 4 vCPUs (Intel Xeon), summing to 1.8 min.", "G₀W₀@r²SCAN quasiparticle energies with their ground state, 2 runs (16 atoms): 22 s (3×3×3 k-mesh, 505 bands, 100 eV screening cutoff) and 30 s (3 k-points, 1,901 bands, 260 eV screening cutoff) on 16 vCPUs (Intel Xeon).", "r²SCAN single point with band energies, 2 runs (16 atoms, 48 k-points): 11 s (bands at 2 k-points) and 14 s (bands at 12 k-points) on 4 vCPUs (Intel Xeon).", "r²SCAN+SOC single point with band energies (16 atoms, 48 k-points, with a search for the band edges over many further k-points): 6 s on 16 vCPUs (AMD EPYC).", "Together these used 24 vCPU-minutes."]}}